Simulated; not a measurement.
{"formula": "AlCl3", "space_group": "C2/m", "property": "orbital make-up of the electronic states", "method": {"name": "r²SCAN+rVV10, with Löwdin's projections of the states", "program": "our DFT code", "known_error": "In our tests on 61 crystals, our DFT code and VASP agreed within 0.05 eV on a centre and 1 point on a share nine times in ten, but another choice of orbitals often changes a share by 10 to 60% of itself, and typically moves a centre by 0.1 eV, or by 0.3 for an early metal's d and 0.7 for a metal's p."}, "notes": ["Our DFT code projects the states on free atoms' orbitals, made orthogonal by Löwdin's method, and our own script averages over energy, so counts and shares are approximate.", "A shell's centre is the mean energy of the middle 80% of its filled states, over all its element's atoms, and its marks are the means around their 10% and 90% points. Its count includes its share of the bonds, so a formally empty shell has one too.", "Energies are from the valence-band top, and states are counted down to −17 eV. A shell may have gaps between its marks, so its centre is a mean and needn't be a level. Weight in a distant band can pull a mark far out, and the centre too.", "The shares of the highest filled and the lowest empty state are means over any states that are degenerate with them. Those within 0.3 eV can differ, since a flatter band nearby can outweigh that state.", "The remaining notes are on the crystal's structure and ground state.", "The gap of a halide in r²SCAN+rVV10 is typically 25 to 35% too narrow, by our tests."], "caution": "Some of these results are doubtful; see the notes after them.", "structure": {"cell": {"a": 5.924, "b": 10.254, "c": 6.12, "beta": 108.36}, "sites": [["Al", "4g", 0, 0.1665, 0], ["Cl", "4i", 0.2165, 0, 0.2294], ["Cl", "8j", 0.2478, 0.1783, 0.7727]], "relaxed_in": "r²SCAN+rVV10", "starting_structure": "a measured one from the Crystallography Open Database"}, "values": {"filled_shells": {"Al 3p": {"electrons_per_atom": 1.5, "centre_eV": null, "lower_mark_eV": null, "upper_mark_eV": -2.2}, "Cl 3p": {"electrons_per_atom": 5.4, "centre_eV": -1.79, "lower_mark_eV": -4.2, "upper_mark_eV": -0.4}}, "shares_within_0.3_eV_of_the_valence_band_top_percent": {"Cl 3p": 99, "the rest": 1}, "shares_within_0.3_eV_of_the_conduction_band_bottom_percent": {"Cl 3p": 28, "Al 3p": 3, "the rest": 70}, "shares_of_the_highest_filled_state_percent": {"Cl 3p": 99, "the rest": 1}, "shares_of_the_lowest_empty_state_percent": {"Cl 3p": 27, "Al 3p": 2, "the rest": 71}}, "ground_state": {"method": "r²SCAN+rVV10", "program": "our DFT code", "energy_above_hull_meV_per_atom": 0, "magnetic_order": "none"}, "notes_on_the_results": {"notes": ["Part of Al 3p lies far down, among the s bands, which pull its lower mark down to −14.5 eV, and can pull its centre too, which comes out at −7.99 eV, so neither is given as a value.", "The rest of the states lies in shells that aren't named, such as most elements' outer s, or in no orbital, as between the atoms. At the conduction-band bottom it is so large that the named shells are a poor description."]}, "run_times": {"this_property": ["Our DFT code, r²SCAN+rVV10 single point with density of states (8 atoms, 5×5×5 k-mesh, 1,210-point k-mesh for the density of states): 8 s on 16 vCPUs (AMD EPYC)."]}}